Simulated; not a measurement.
{"material": "amorphous Al₉₅Hf₅ oxide", "family": "amorphous high-κ oxides", "design": {"base": "Al", "second": "Hf", "second_percent": 5, "third": null, "third_percent": 0, "fourth": null, "fourth_percent": 0, "nitrogen": 0}, "nominal_atomic_percent": {"Al": 37.62, "Hf": 1.98, "O": 60.4}, "method": "One cell of this glass, which learned potentials quenched from the melt and DFT then relaxed. One cell's values scatter about the glass's. Springs kept the hot anions from pairing. So fast a quench leaves more disorder than a real glass has, and the composition may really crystallise or unmix. VASP then calculated the cells in r²SCAN+rVV10 at one k-point, without spin. A cell counts as relaxed if no force is over 0.15 eV/Å. A learned potential proposes how the ions follow a strain or a field, and directions in which it slides are pinned. That can leave one cell's modulus a fifth too high. The moduli are Voigt's averages, an upper bound. Neighbours are counted within 1.32 times the cation's usual distance to its three nearest anions, and their means are over the cations. The mean bond length averages each kind of bond's median. The formation energy is from the elements' crystals and molecules, whose runs had their own cutoff and k-meshes, with no correction. The electrons' responses are plain r²SCAN's. The spectrum is of independent electrons on a finer mesh, with the empty bands raised by HSE06's shift. Tauc's line is fitted where α is 30,000 to 200,000 per cm, and no gap is given where it ends well below the cells' lowest transitions. The index is at 633 nm, from ε∞ in a finite field, with that spectrum's dispersion.", "check_against_measurements": {"summary": "Against measurements on dense films and bulk glasses of oxides and oxynitrides, this method's mean error, and its root-mean-square error in a change, were: density 1% low and 5% (45 cases); Young's modulus 18% low and 21% (29 cases); index 1% high and 3% (34 cases); dielectric constant κ 3% low and 37% (76 cases); Tauc gap 13% low and 23% (31 cases, and 1 with no value). Over amorphous materials of all sorts, they were 1% high and 2% for 50 bond lengths, and 1% high and 13% for 53 coordination numbers. No formation energy or thermal conductivity was compared.", "properties": {"density": {"bar": "met", "least_change_taken_as_resolved": "12%"}, "Young's modulus": {"bar": "missed, with an error in a change of 21% (23% among films), against a bar of 11% and 64% for predicting no change", "least_change_taken_as_resolved": "26%"}, "refractive index": {"bar": "missed, with an error in a change of 4.1% among films, against a bar of 3.5% and 19% for predicting no change", "least_change_taken_as_resolved": "7%"}, "dielectric constant κ": {"bar": "missed, with an error in a change of 37% (45% among films), against a bar of 15% and 90% for predicting no change", "least_change_taken_as_resolved": "57%"}, "Tauc gap": {"bar": "missed, with an error in a change of 23%, against a bar of 9% and 39% for predicting no change", "least_change_taken_as_resolved": "26%"}, "mean bond length": {"bar": "missed, with an error in a change of 2.7% among films, against a bar of 2% and 22% for predicting no change", "least_change_taken_as_resolved": "4%"}, "mean coordination number": {"bar": "missed, with an error in a change of 13% (15% among films), against a bar of 10% and 69% for predicting no change", "least_change_taken_as_resolved": "17%"}}}, "atoms_in_the_cell": {"Al": 38, "Hf": 2, "O": 61}, "density_g_per_cm3": 3.639, "youngs_modulus_gpa": 163.46, "mean_coordination": 4.8, "mean_bond_length_angstrom": 1.84, "formation_energy_ev_per_atom": -3.234, "bulk_modulus_gpa": 119.871, "shear_modulus_gpa": 64.216, "failures": [], "structure_from_the_learned_potential": {"cubic_cell_side_angstrom": 10.278, "positions_angstrom": {"Al": [[9.863, 7.723, 4.544], [2.86, 4.055, 4.487], [0.5, 5.06, 6.006], [0.329, 2.497, 5.382], [2.512, 4.155, 1.445], [8.872, 4.108, 0.769], [2.543, 6.831, 3.397], [9.579, 7.247, 7.799], [6.364, 6.63, 7.517], [3.799, 8.467, 8.547], [8.756, 2.311, 2.696], [0.286, 5.971, 0.408], [6.826, 4.066, 8.665], [7.592, 1.779, 6.753], [4.723, 1.786, 5.539], [9.135, 0.234, 4.244], [9.757, 3.055, 8.381], [9.711, 5.295, 3.274], [6.551, 4.588, 2.679], [9.674, 0.145, 7.205], [5.799, 4.411, 5.791], [7.412, 6.857, 10.128], [0.58, 8.68, 9.627], [5.514, 7.764, 2.121], [1.777, 9.568, 5.818], [0.261, 9.134, 1.833], [6.432, 9.172, 6.74], [8.857, 0.869, 10.187], [4.802, 5.765, 0.219], [3.708, 3.114, 8.284], [3.317, 6.498, 6.276], [5.842, 9.897, 0.38], [6.998, 6.807, 4.633], [5.833, 1.243, 2.654], [1.794, 1.337, 3.209], [2.451, 0.768, 7.845], [5.567, 2.949, 0.473], [2.453, 6.042, 8.996]], "Hf": [[4.318, 9.342, 4.073], [2.928, 0.735, 0.465]], "O": [[6.927, 4.939, 7.097], [2.983, 7.758, 4.978], [7.667, 1.065, 3.364], [1.915, 9.813, 9.36], [6.01, 2.985, 2.314], [1.638, 0.009, 1.907], [7.71, 0.046, 7.164], [7.233, 7.679, 6.13], [7.168, 0.609, 10.235], [3.116, 4.7, 8.079], [2.692, 7.246, 7.692], [2.861, 5.059, 3.011], [9.095, 1.452, 5.766], [9.171, 2.238, 1.019], [0.222, 4.726, 1.803], [1.931, 2.583, 4.551], [10.019, 8.922, 8.051], [0.55, 6.78, 9.011], [4.371, 3.591, 5.121], [7.996, 7.107, 8.485], [4.871, 1.361, 0.944], [5.481, 8.222, 7.886], [4.99, 6.051, 6.281], [8.604, 6.607, 3.923], [5.812, 5.967, 1.748], [0.378, 3.531, 6.933], [4.321, 9.733, 9.764], [3.039, 9.556, 7.091], [6.429, 8.144, 0.588], [7.167, 3.806, 0.165], [0.78, 6.778, 3.621], [5.377, 10.078, 5.673], [2.199, 5.282, 5.586], [2.366, 2.405, 1.833], [10.172, 9.281, 5.499], [2.618, 1.997, 9.208], [9.488, 9.08, 3.23], [6.118, 5.798, 9.295], [9.774, 1.283, 8.679], [8.027, 2.894, 8.008], [4.195, 4.161, 0.651], [9.836, 4.286, 9.562], [6.486, 5.135, 4.33], [9.702, 9.685, 0.384], [3.771, 7.015, 9.847], [3.717, 7.844, 2.52], [10.043, 6.633, 6.224], [10.205, 1.557, 3.574], [5.362, 3.048, 8.89], [8.307, 4.079, 2.657], [6.309, 2.531, 5.915], [10.085, 4.19, 4.636], [4.535, 1.18, 3.848], [8.697, 6.064, 0.722], [0.798, 7.713, 0.964], [3.665, 1.869, 6.982], [5.916, 7.88, 3.839], [2.381, 10.198, 4.301], [1.939, 5.26, 0.214], [5.489, 9.722, 2.256], [1.077, 0.823, 6.661]]}}, "structure_relaxed_by_dft": {"cubic_cell_side_angstrom": 10.248, "positions_angstrom": {"Al": [[9.822, 7.693, 4.535], [2.855, 4.034, 4.463], [0.505, 5.035, 5.993], [0.346, 2.465, 5.389], [2.492, 4.14, 1.436], [8.847, 4.091, 0.782], [2.535, 6.813, 3.378], [9.541, 7.229, 7.765], [6.354, 6.613, 7.501], [3.784, 8.448, 8.503], [8.734, 2.298, 2.707], [0.283, 5.936, 0.4], [6.814, 4.059, 8.643], [7.577, 1.779, 6.746], [4.713, 1.78, 5.523], [9.088, 0.221, 4.243], [9.748, 3.05, 8.374], [9.689, 5.274, 3.271], [6.534, 4.577, 2.659], [9.648, 0.148, 7.188], [5.795, 4.392, 5.775], [7.383, 6.836, 10.114], [0.579, 8.645, 9.599], [5.496, 7.753, 2.109], [1.765, 9.531, 5.8], [0.242, 9.084, 1.833], [6.422, 9.152, 6.724], [8.835, 0.865, 10.162], [4.77, 5.752, 0.213], [3.696, 3.113, 8.254], [3.315, 6.466, 6.257], [5.813, 9.886, 0.369], [6.972, 6.781, 4.623], [5.81, 1.243, 2.651], [1.781, 1.321, 3.195], [2.445, 0.771, 7.822], [5.549, 2.936, 0.468], [2.431, 6.035, 8.957]], "Hf": [[4.299, 9.316, 4.06], [2.904, 0.733, 0.461]], "O": [[6.931, 4.927, 7.076], [2.993, 7.727, 4.956], [7.629, 1.056, 3.358], [1.901, 9.792, 9.317], [5.986, 2.976, 2.305], [1.616, 10.241, 1.895], [7.699, 0.047, 7.159], [7.235, 7.667, 6.111], [7.141, 0.637, 10.205], [3.113, 4.703, 8.038], [2.674, 7.233, 7.653], [2.857, 5.044, 2.995], [9.066, 1.448, 5.756], [9.155, 2.225, 1.029], [0.234, 4.697, 1.803], [1.93, 2.564, 4.536], [9.991, 8.896, 8.026], [0.546, 6.753, 8.973], [4.364, 3.584, 5.103], [7.972, 7.088, 8.474], [4.847, 1.353, 0.934], [5.466, 8.197, 7.854], [4.994, 6.04, 6.263], [8.571, 6.575, 3.908], [5.805, 5.958, 1.728], [0.391, 3.516, 6.927], [4.301, 9.715, 9.714], [3.034, 9.535, 7.057], [6.411, 8.14, 0.579], [7.148, 3.802, 0.171], [0.777, 6.758, 3.615], [5.367, 10.061, 5.658], [2.196, 5.263, 5.558], [2.35, 2.393, 1.823], [10.13, 9.252, 5.489], [2.602, 2.005, 9.179], [9.432, 9.039, 3.225], [6.089, 5.785, 9.261], [9.761, 1.28, 8.665], [8.02, 2.89, 8.0], [4.182, 4.146, 0.649], [9.812, 4.286, 9.548], [6.466, 5.115, 4.309], [9.655, 9.64, 0.384], [3.75, 7.008, 9.808], [3.704, 7.818, 2.497], [10.012, 6.608, 6.199], [10.173, 1.525, 3.569], [5.35, 3.041, 8.857], [8.286, 4.063, 2.65], [6.298, 2.527, 5.906], [10.059, 4.161, 4.627], [4.503, 1.181, 3.837], [8.671, 6.043, 0.736], [0.791, 7.674, 0.955], [3.66, 1.865, 6.962], [5.898, 7.859, 3.829], [2.358, 10.155, 4.281], [1.941, 5.245, 0.204], [5.454, 9.698, 2.246], [1.072, 0.835, 6.629]]}}, "run_times": ["melt and quench on the learned potential PET-MAD-S 1.6 (with VASP's single points, to correct its pressure), 6 runs (101 atoms): 2,754 to 8,887 s each on 4 vCPUs (AMD EPYC, Intel Xeon).", "r²SCAN+rVV10 relaxation in VASP, 6 runs (101 atoms): 248 to 354 s each on 16 vCPUs (AMD EPYC, Intel Xeon).", "r²SCAN response to a field in VASP, 4 runs (101 atoms): 515 to 737 s each on 16 vCPUs (AMD EPYC, Intel Xeon).", "r²SCAN+rVV10 force constants in VASP, 4 runs (101 atoms): 408 to 792 s each on 16 vCPUs (AMD EPYC).", "r²SCAN+rVV10 elastic constants in VASP, 6 runs (101 atoms): 553 to 1,425 s each on 16 vCPUs (AMD EPYC, Intel Xeon).", "HSE06 levels in VASP, 4 runs (101 atoms): 92 to 135 s each on 16 vCPUs (AMD EPYC).", "r²SCAN optical spectrum in VASP, 4 runs (101 atoms): 349 to 609 s each on 16 vCPUs (AMD EPYC, Intel Xeon)."]}